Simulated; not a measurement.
{"formula": "AgGa5Se8", "space_group": "P-42m", "property": "phonon spectrum", "method": {"name": "harmonic phonons by finite displacements in r²SCAN+rVV10", "program": "The DFT code for the forces and phonopy 4.13 for the interpolation, with our own scripts for the force constants and sums", "known_error": "In our tests of r²SCAN on insulators without moments, the highest optical frequency at Γ, without any longitudinal shift, was typically 1.3% from the measured one (91 crystals) and the entropy at 298 K 1.2% (62), with nine in ten within about 6 and 4%, but one soft polar mode was 30% too low."}, "notes": ["The force constants are from frozen waves at 6 distinct wavevectors, on a superlattice that is at least 10 Å across.", "The LO–TO splitting is from Born charges and ε∞ found by perturbation theory with r²SCAN.", "The sums over the modes are given whether or not the crystal survives to each temperature, and leave out anharmonicity and thermal expansion.", "An instability between the calculated wavevectors could be missed, as could a weak one to a uniform strain.", "The Debye temperature is that of a Debye spectrum with the same mean frequency, and can lie far from the usual one, which rests on the sound waves.", "The dispersion's lines are in the reciprocal axes of the conventional cell, and run from Γ up to the wave that doubles the primitive cell. A point with * is interpolated, which is least sure for the lowest branches, and can make a real mode imaginary. At ζ = 0 the longitudinal modes have their shift for that direction.", "The remaining notes are on the crystal's structure and ground state.", "r²SCAN+rVV10 puts Cu's and Ag's filled d levels too high, so such a compound's gap is typically 0.6 to 1.1 eV too narrow, and can close."], "structure": {"cell": {"a": 5.449, "c": 11.534}, "sites": [["Ag", "1a", 0, 0, 0], ["Ga", "1b", 0.5, 0.5, 0.5], ["Ga", "4m", 0, 0.5, 0.2555], ["Se", "4n", 0.232, 0.232, 0.3896], ["Se", "4n", 0.2718, 0.2718, 0.8649]], "relaxed_in": "r²SCAN+rVV10", "starting_structure": "a calculated one, made by putting other elements into a structure from the Materials Project or the Crystallography Open Database and relaxing it with the learned potential PET-OMat"}, "values": {"has_imaginary_modes": false, "highest_frequency_cm-1": 290, "optical_frequencies_at_gamma_cm-1": [39, 39, 57, 57, 63, 77, 78, 80, 80, 89, 96, 96, 107, 107, 122, 143, 151, 153, 153, 178, 185, 186, 197, 197, 201, 201, 212, 212, 236, 241, 247, 247, 248, 251, 251, 259, 259, 273, 290], "frequencies_at_zone_boundary_cm-1": {"Z": [20, 20, 36, 36, 38, 50, 55, 55, 77, 81, 81, 82, 86, 97, 97, 107, 107, 123, 144, 153, 153, 154, 179, 184, 186, 197, 197, 200, 200, 212, 212, 242, 244, 245, 246, 246, 254, 254, 256, 256, 290, 290], "M": [32, 32, 40, 48, 48, 48, 55, 60, 64, 76, 78, 78, 82, 82, 101, 111, 111, 137, 140, 140, 174, 180, 180, 182, 191, 196, 199, 199, 200, 206, 224, 232, 241, 241, 250, 251, 256, 256, 256, 264, 271, 271], "A": [33, 33, 45, 45, 52, 52, 57, 60, 64, 77, 77, 79, 81, 81, 99, 106, 112, 139, 139, 144, 168, 183, 183, 184, 190, 196, 196, 196, 200, 206, 224, 232, 242, 242, 250, 251, 256, 258, 258, 263, 271, 271], "X": [43, 46, 47, 51, 62, 66, 72, 76, 83, 89, 91, 94, 101, 101, 102, 103, 108, 122, 139, 150, 151, 157, 172, 175, 179, 180, 190, 204, 205, 222, 225, 226, 239, 241, 243, 248, 254, 258, 263, 263, 272, 277], "R": [45, 45, 49, 50, 62, 64, 73, 77, 86, 89, 92, 96, 97, 100, 102, 103, 108, 121, 137, 148, 153, 157, 174, 176, 177, 178, 190, 204, 206, 222, 226, 227, 239, 241, 242, 249, 255, 256, 263, 270, 271, 272]}, "dispersion_cm-1": {"(ζ, 0, 0)": {"ζ = 0": [0, 0, 0, 39, 39, 57, 58, 63, 77, 78, 80, 81, 89, 96, 96, 107, 108, 122, 143, 151, 153, 156, 178, 185, 186, 197, 201, 201, 206, 212, 212, 236, 241, 247, 248, 248, 251, 259, 259, 273, 277, 290], "ζ = 1/4*": [28, 35, 42, 52, 53, 58, 71, 73, 77, 77, 81, 86, 93, 98, 101, 104, 109, 121, 141, 150, 154, 156, 176, 182, 183, 184, 195, 201, 209, 216, 223, 228, 236, 240, 252, 253, 257, 259, 264, 265, 274, 279], "ζ = 1/2": [43, 46, 47, 51, 62, 66, 72, 76, 83, 89, 91, 94, 101, 101, 102, 103, 108, 122, 139, 150, 151, 157, 172, 175, 179, 180, 190, 204, 205, 222, 225, 226, 239, 241, 243, 248, 254, 258, 263, 263, 272, 277]}, "(ζ, ζ, 0)": {"ζ = 0": [0, 0, 0, 39, 39, 57, 58, 63, 77, 78, 80, 81, 89, 96, 96, 107, 108, 122, 143, 151, 153, 156, 178, 185, 186, 197, 201, 201, 206, 212, 212, 236, 241, 247, 248, 248, 251, 259, 259, 273, 277, 290], "ζ = 1/4*": [31, 41, 45, 49, 58, 59, 60, 69, 78, 83, 83, 89, 93, 96, 97, 101, 111, 127, 142, 145, 157, 163, 177, 177, 184, 186, 192, 200, 213, 216, 221, 232, 238, 242, 251, 252, 258, 258, 260, 264, 267, 278], "ζ = 1/2": [32, 32, 40, 48, 48, 48, 55, 60, 64, 76, 78, 78, 82, 82, 101, 111, 111, 137, 140, 140, 174, 180, 180, 182, 191, 196, 199, 199, 200, 206, 224, 232, 241, 241, 250, 251, 256, 256, 256, 264, 271, 271]}, "(0, 0, ζ)": {"ζ = 0": [0, 0, 0, 39, 39, 57, 57, 66, 77, 78, 80, 80, 89, 96, 96, 107, 107, 125, 143, 151, 153, 153, 178, 185, 186, 197, 197, 201, 201, 212, 212, 241, 242, 247, 247, 248, 251, 251, 259, 259, 290, 290], "ζ = 1/4*": [13, 13, 22, 38, 38, 56, 56, 60, 77, 79, 81, 81, 88, 96, 96, 107, 107, 124, 143, 153, 153, 153, 178, 185, 185, 197, 197, 200, 201, 212, 212, 242, 242, 247, 247, 247, 252, 252, 258, 258, 290, 290], "ζ = 1/2": [20, 20, 36, 36, 38, 50, 55, 55, 77, 81, 81, 82, 86, 97, 97, 107, 107, 123, 144, 153, 153, 154, 179, 184, 186, 197, 197, 200, 200, 212, 212, 242, 244, 245, 246, 246, 254, 254, 256, 256, 290, 290]}}, "density_of_states": {"bin_width_cm-1": 20, "percent_of_modes": [0, 3, 10, 10, 11, 6, 4, 6, 6, 9, 6, 7, 13, 8, 1]}, "mean_frequency_cm-1": 156, "mean_frequency_by_element_cm-1": {"Ag": 81, "Ga": 174, "Se": 153}, "debye_temperature_of_the_mean_frequency_K": 299, "widest_gap_cm-1": 9, "branch_groups": [{"branches": 17, "range_cm-1": [0, 112], "kinetic_energy_percent": {"Se": 53, "Ga": 34, "Ag": 13}}, {"branches": 25, "range_cm-1": [121, 290], "kinetic_energy_percent": {"Se": 60, "Ga": 37}}], "zero_point_energy_meV_per_atom": 28.9, "vibrational_free_energy_meV_per_atom": {"50 K": 28, "100 K": 23, "200 K": 1, "298 K": -32, "600 K": -177, "1000 K": -428}, "vibrational_entropy_J_per_K_mol_atoms": {"50 K": 5.4, "100 K": 14.1, "200 K": 27.7, "298 K": 36.8, "600 K": 53.8, "1000 K": 66.4}, "isochoric_heat_capacity_J_per_K_mol_atoms": {"50 K": 8.7, "100 K": 16.5, "200 K": 22.1, "298 K": 23.6, "600 K": 24.6, "1000 K": 24.8}, "isochoric_specific_heat_at_298_K_J_per_g_K": 0.303, "mean_on_site_force_constant_N_per_m": {"Ag": 59, "Ga": 153, "Se": 133}, "rms_displacement_along_one_axis_at_298_K_Å": {"Ag": 0.16, "Ga": 0.106, "Se": 0.107}, "rms_displacement_along_one_axis_at_0_K_Å": {"Ag": 0.052, "Ga": 0.045, "Se": 0.044}, "rms_displacement_by_axis_at_298_K_Å": {"Ag": {"c": 0.144, "perpendicular to c": 0.168}, "Ga": {"c": 0.112, "perpendicular to c": 0.104}, "Se": {"c": 0.106, "perpendicular to c": 0.108}}}, "ground_state": {"method": "r²SCAN+rVV10", "program": "dft", "energy_above_hull_meV_per_atom": 6, "magnetic_order": "none"}, "notes_on_the_results": {"notes": ["The optical frequencies at Γ are without the shift of the longitudinal modes, which takes none above the highest.", "The zone's boundary is listed only where a wave doubles the cell. The softest mode there has 55% of its kinetic energy on Se, 30% on Ga and 15% on Ag, and moves the atoms mostly perpendicular to c. Ag moves furthest."]}, "run_times": {"this_property": ["r²SCAN+rVV10 single point (14 atoms, 144 k-points): 46 s on 4 vCPUs (Intel Xeon).", "r²SCAN+rVV10 single point, 57 runs: from 24 s (14 atoms, 144 k-points) to 94 s (28 atoms, 72 k-points) on 16 vCPUs, summing to 50 min.", "r²SCAN DFPT permittivity and Born charges with their ground state (14 atoms, 64 k-points, further k-points of its own for the field's response): 2.6 min on 4 vCPUs (AMD EPYC 9R45).", "phonopy, phonon spectrum and thermal properties from given force constants (14 atoms): 1 s on 4 vCPUs (AMD EPYC).", "phonopy, phonon density of states from given force constants (14 atoms): 1 s on 4 vCPUs (AMD EPYC).", "phonopy, phonon dispersion from given force constants (14 atoms): 1 s on 4 vCPUs (AMD EPYC).", "Together these used 14 vCPU-hours."]}}